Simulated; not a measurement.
{"conductor": "TaN (WC type)", "space_group": "P-6m2 (187)", "shape": "a free-standing wire along [2-1-10]", "atoms_in_the_bare_cut's_repeat": "Ta9N9", "nominal_diameter_nm_at_r²SCAN's_lattice": 0.92, "series": ["The wires of TaN (WC type) along [2-1-10]", "Conductors' bare wires of about 0.8 nm in diameter"], "about": "The ballistic conductance counts the channels that are open along the current, with the atoms at rest. It's the most that this perfect periodic structure could pass, with ideal contacts, and isn't a resistivity: a real line conducts far less once it's longer than a mean free path, and roughness can scatter its surface's states most.", "method": "Plane-wave PAW DFT in VASP, in r²SCAN, PBEsol and RPBE, at 450 eV, with the datasets N and Ta_pv, about 11 Å of vacuum and no dipole correction. The structure is r²SCAN's, and in PBEsol and RPBE it's scaled evenly to that method's own bulk volume, without being relaxed again. The self-consistent run, which gives the work function, has a Gaussian smearing of 0.06 eV, and k-points that span 60 Å or more. In its fixed potential we took the bands and their slopes at 77 k-points in r²SCAN, on a mesh that is 3 times as fine near the Fermi level. Our own script then continued each level linearly across its cell of that mesh, found the chemical potential at 300 K, and averaged the number of open channels over the electrons' energies. The bulk's values are calculated likewise, along the same direction. The nominal diameter and cross-section are those of a cylinder that holds the conductor's atoms at the bulk's mean volume for an atom. The excess energy is at 0 K, over as much of the bulk crystal as its atoms make. 1 fΩ m² is 10⁻¹⁵ Ω m², and one quantum is 77.5 µS.", "structure_found_by": "Of the round cuts of about this diameter through the crystal, we took the one that breaks the fewest bonds for its girth and keeps near the formula, by a count of bonds and not by DFT. It keeps r²SCAN's bulk lattice along its axis, in the shortest repeat. PBEsol relaxed all its atoms, both as cut and from a shaken start with no symmetry. The shaken one ended no lower, to within 7 meV, so r²SCAN then relaxed the other. Longer repeats and other packings weren't searched, so it needn't be the lowest form, and a real wire might reconstruct or break up. r²SCAN's relaxation has 0.1 eV of smearing, and k-points that span 40 Å or more. With those it also tried a start with parallel moments and one with mixed signs. The cell is 0.240 eV lower with moments, so it was relaxed again with them, and the other methods start from those. Each method's final run also started from larger moments, whose state is taken, with no further relaxation, if it's over 3 meV lower. r²SCAN was also searched again with its final run's settings, from parallel and mixed moments, and the lowest settled state is taken if it's over 3 meV lower, in that method alone and with no further relaxation. A gain of under 30 meV must also pass 3 meV on denser k-points. Another magnetic order may be lower still.", "tests": "Our sums gave free electrons' exact conductance within 1% in one, two and three dimensions, but they can miscount at a node or a small gap, usually upwards, unless the mesh there is very fine. Several metals' bulk conductances are within about 1% of those that a second code, our DFT code, gave by another method, and CoSi's and CuAl2's within 3%. A finer mesh moved most tested bulks' by at most about 1%. In six wires, of Cu, Ru, Mo, NiAl, CoSi and NbAs, a cutoff of 600 eV, 5 Å more vacuum or denser k-points in the self-consistent run moved r²SCAN's conductance by at most 1.3%, its excess energy by 0.2% and its work function by 0.09 eV (2%). Two other settings matter more. ", "lab_check": "The conductance hasn't been checked against measurements. The work functions missed our check, on 24 clean faces of ten elements, in films of 1.5 nm or more, against Derry, Kern and Worth's recommended values (as arXiv:1902.07811 quotes them). On average r²SCAN's were 0.28 eV (5.9%) off, PBEsol's 0.20 eV (4.2%) and RPBE's 0.41 eV (8.7%), mostly too low, where our mark was 5%. Their changes between faces were 38 to 43% off, against a mark of 35%, though about 89% had the right sign.", "doubts": ["Some of these results are doubtful; see the notes after them."], "results": {"r²SCAN": {"ballistic_conductance_along": {"[2-1-10]": {"in_quanta_of_2e2_over_h": 4.01, "per_area_of_the_cross_section_per_fOhm_m2": 0.47, "the_bulk's_per_fOhm_m2": 0.0358, "over_the_bulk's": 13.2, "quanta_with_the_chemical_potential_shifted_by_eV": {"-0.2": 4.06, "-0.1": 4.08, "+0.1": 4.45, "+0.2": 4.46}, "percent_in_the_up_spin": 38, "conductivity_over_the_bulk's_if_all_states_had_one_lifetime": 13.7}}, "density_of_states_at_the_chemical_potential_per_eV_and_atom_of_the_conductor": 0.257, "the_bulk's_density_of_states": 0.0277, "work_function_eV": 4.51, "excess_energy_eV_per_atom": 0.99, "excess_energy_per_nominal_surface_J_m2": 3.37, "moments_in_the_atoms'_spheres_muB": {"least": -0.08, "most": 0.6, "sum": 0.94}}, "PBEsol": {"lengths_scaled_by": 0.9952, "ballistic_conductance_along": {"[2-1-10]": {"in_quanta_of_2e2_over_h": 4.24, "per_area_of_the_cross_section_per_fOhm_m2": 0.502, "the_bulk's_per_fOhm_m2": 0.0464, "over_the_bulk's": 10.8, "quanta_with_the_chemical_potential_shifted_by_eV": {"-0.2": 5.81, "-0.1": 5.65, "+0.1": 4.25, "+0.2": 5.57}, "percent_in_the_up_spin": 53, "conductivity_over_the_bulk's_if_all_states_had_one_lifetime": 11.1}}, "density_of_states_at_the_chemical_potential_per_eV_and_atom_of_the_conductor": 0.336, "the_bulk's_density_of_states": 0.0345, "work_function_eV": 4.5, "excess_energy_eV_per_atom": 1.019, "excess_energy_per_nominal_surface_J_m2": 3.51, "moments_in_the_atoms'_spheres_muB": {"least": -0.03, "most": 0.19, "sum": 0.28}, "another_state_of_the_spins": {"from": "larger starting moments", "the_cell's_energy_over_the_state_above_eV": 0.006, "moments_muB": {"least": -0.02, "most": 0.25, "sum": 0.45}}}, "RPBE": {"lengths_scaled_by": 1.0087, "ballistic_conductance_along": {"[2-1-10]": {"in_quanta_of_2e2_over_h": 4.14, "per_area_of_the_cross_section_per_fOhm_m2": 0.477, "the_bulk's_per_fOhm_m2": 0.0413, "over_the_bulk's": 11.5, "quanta_with_the_chemical_potential_shifted_by_eV": {"-0.2": 4.77, "-0.1": 4.5, "+0.1": 4.91, "+0.2": 4.65}, "percent_in_the_up_spin": 40, "conductivity_over_the_bulk's_if_all_states_had_one_lifetime": 11.6}}, "density_of_states_at_the_chemical_potential_per_eV_and_atom_of_the_conductor": 0.334, "the_bulk's_density_of_states": 0.034, "work_function_eV": 4.33, "excess_energy_eV_per_atom": 0.835, "excess_energy_per_nominal_surface_J_m2": 2.8, "moments_in_the_atoms'_spheres_muB": {"least": -0.04, "most": 0.55, "sum": 0.9}, "another_state_of_the_spins": {"from": "the relaxation's own state, so the values above are from larger starting moments", "the_cell's_energy_over_the_state_above_eV": 0.004, "moments_muB": {"least": -0.06, "most": 0.22, "sum": 0.29}, "check": "With k-points that span 150 Å, starting from larger moments lowered the cell by 14.8 meV at best, perhaps in another state. That is over 3 meV, so the lower state is taken.", "conductance_per_area_per_fOhm_m2": {"[2-1-10]": 0.471}}}, "PBEsol+SOC": {"no_result": "It's magnetic in PBEsol, and we added spin–orbit coupling only where there are no moments."}}, "agreement_on_the_conductance_per_area": {"[2-1-10]": {"range_across_methods_as_percent_of_their_mean": 7, "it_is": "above the bulk's in every method"}}, "inside_the_wire": {"about": "In r²SCAN. The shares of the conductance along [2-1-10] weigh each state by its projections on the atoms' spheres, which favour d orbitals.", "a_bond_joins_atoms_of_the_ideal_cut_within_A": 2.67, "percent_of_the_bulk's_bonds_lost": 24, "mean_change_in_a_bond's_length_percent": -2.9, "widest_distance_across_between_nuclei_A": 8.6, "percent_of_atoms_that_lost_a_bond": 61, "percent_of_the_conductance_on_those": 78}, "structure_in_r²SCAN": {"repeat_A": [[2.9372, 0.0, 0.0]], "currents'_directions": {"[2-1-10]": [1.0, 0.0, 0.0]}, "atoms_A": [["Ta", 0.0, 4.828, 9.005], ["N", 1.469, 6.23, 8.148], ["N", 1.469, 3.427, 8.18], ["Ta", 1.469, 4.804, 6.421], ["N", 0.0, 6.208, 10.683], ["Ta", 0.0, 7.748, 9.011], ["N", 0.0, 3.434, 10.653], ["Ta", 1.469, 4.799, 11.51], ["Ta", 0.0, 1.911, 9.067], ["N", 0.0, 6.223, 5.819], ["Ta", 1.469, 7.646, 6.464], ["N", 0.0, 3.341, 5.868], ["Ta", 1.469, 1.952, 6.491], ["Ta", 1.468, 7.741, 11.48], ["N", 1.468, 8.809, 8.0], ["Ta", 1.469, 2.085, 11.594], ["N", 1.469, 0.842, 8.047], ["N", 0.0, 8.871, 11.002]], "their_moments_muB": [-0.01, 0.01, 0.0, 0.01, 0.01, -0.07, 0.0, 0.06, 0.0, 0.01, 0.16, 0.03, 0.25, -0.05, -0.04, 0.58, -0.01, -0.01]}, "notes_on_the_results": {"doubts": ["It has moments in r²SCAN, unlike the bulk in these runs. r²SCAN tends to overestimate a metal's moments, so they may be too large or spurious.", "The methods differ by over half on the largest moment, which is part of their spread.", "In PBEsol and RPBE two starts ended in different states of the spins. "]}, "run_times": ["r²SCAN relaxation of a bulk crystal, in VASP, 2 runs (2 atoms): 12 to 44 s each on 16 vCPUs (AMD EPYC, Intel Xeon).", "r²SCAN bands of a bulk crystal, in VASP (2 atoms): 494 s on 16 vCPUs (AMD EPYC).", "PBEsol relaxation of a bulk crystal, in VASP, 2 runs (2 atoms): 13 to 15 s each on 16 vCPUs (Intel Xeon).", "PBEsol bands of a bulk crystal, in VASP (2 atoms): 133 s on 16 vCPUs (Intel Xeon).", "RPBE relaxation of a bulk crystal, in VASP, 2 runs (2 atoms): 20 to 30 s each on 16 vCPUs (AMD EPYC).", "RPBE bands of a bulk crystal, in VASP (2 atoms): 160 s on 16 vCPUs (AMD EPYC).", "PBEsol bands with spin–orbit coupling of a bulk crystal, in VASP (2 atoms): 772 s on 16 vCPUs (AMD EPYC).", "PBEsol relaxation of a wire, in VASP, 2 runs (18 atoms): 388 to 582 s each on 32 vCPUs (AMD EPYC).", "r²SCAN relaxation of a wire, in VASP, 2 runs (18 atoms): 310 to 393 s each on 32 vCPUs (AMD EPYC, Intel Xeon).", "r²SCAN single point of a wire, in VASP, 5 runs (18 atoms): 367 to 904 s each on 32 vCPUs (AMD EPYC, Intel Xeon).", "r²SCAN relaxation of a wire, in VASP, which ended unfinished (18 atoms): 882 s on 32 vCPUs (AMD EPYC).", "r²SCAN bands of a wire, in VASP (18 atoms): 2,944 s on 32 vCPUs (AMD EPYC).", "r²SCAN single point of a bulk crystal, in VASP (2 atoms): 99 s on 16 vCPUs (AMD EPYC).", "PBEsol bands of a wire, in VASP (18 atoms): 824 s on 32 vCPUs (AMD EPYC).", "PBEsol single point of a wire, in VASP (18 atoms): 362 s on 32 vCPUs (Intel Xeon).", "PBEsol single point of a bulk crystal, in VASP (2 atoms): 27 s on 16 vCPUs (AMD EPYC).", "RPBE bands of a wire, in VASP, 2 runs (18 atoms): 1,515 to 1,652 s each on 32 vCPUs (AMD EPYC).", "RPBE single point of a wire, in VASP, 4 runs (18 atoms): 189 to 680 s each on 32 vCPUs (AMD EPYC).", "RPBE single point of a bulk crystal, in VASP (2 atoms): 30 s on 16 vCPUs (Intel Xeon)."]}